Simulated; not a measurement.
{"formula": "K2Cd2TeO6", "space_group": "C2/m", "property": "refractive index and optical absorption", "method": {"name": "r²SCAN by independent particles, moved to HSE06's gap, without excitons, local fields, phonons or spin–orbit coupling", "program": "dft", "known_error": "In our tests on 54 crystals with direct gaps over 1.2 eV, it missed the refractive index measured below the gap by 3% on average, while Abbe numbers were about a quarter too high, and absorption near the edge was often only half the measured."}, "notes": ["If p, d or f levels of Te form a band edge, spin–orbit coupling mixes them, which can brighten a weak or forbidden transition, though not one that parity forbids, and can shrink the spread between polarisations.", "The onsets share the error of HSE06's gap. In our tests on 31 oxides and halides of Zn, Cd, Ga, In, Ge, Sn or Sb, HSE06's gap was nearly always narrower than the measured one, by 0.55 eV on average.", "The remaining notes are on the crystal's structure and ground state.", "The gap of an oxide of Zn, Cd, In or tetravalent Sn in r²SCAN is often half the real one."], "structure": {"cell": {"a": 5.785, "b": 9.704, "c": 6.517, "beta": 109.08}, "sites": [["K", "4g", 0, 0.1797, 0], ["Cd", "4h", 0, 0.3366, 0.5], ["Te", "2c", 0, 0, 0.5], ["O", "4i", 0.2142, 0, 0.3221], ["O", "8j", 0.2044, 0.1444, 0.6796]], "relaxed_in": "r²SCAN", "starting_structure": "a calculated one from the Alexandria database"}, "values": {"refractive_index_at_long_wavelengths": 1.79, "electronic_permittivity": 3.21, "refractive_index_at_589_nm": 1.82, "refractive_index_at_589_nm_by_polarisation": {"perpendicular to the ab plane": 1.77, "along b": 1.85, "along a": 1.85}, "birefringence_at_long_wavelengths": 0.072, "birefringence_at_589_nm": 0.08, "abbe_number": 34, "onset_of_direct_absorption_at_1_per_μm_eV": 4.15, "onset_above_band_gap_eV": 0.79, "onset_of_direct_absorption_at_10_per_μm_eV": 4.91, "direct_absorption_at_589_nm_per_μm": 0, "efficiency_of_an_ideal_solar_cell_0.5_μm_thick_by_direct_absorption_percent": 0.2}, "ground_state": {"method": "r²SCAN", "program": "dft", "energy_above_hull_meV_per_atom": 0, "magnetic_order": "none"}, "notes_on_the_results": {"notes": ["Every transition is moved up by 1.04 eV, which makes the least direct gap 3.40 eV, as in HSE06. The band gap in HSE06 is 3.36 eV, and without phonons nothing is absorbed between the two.", "The transition across r²SCAN's least direct gap, at Γ, is forbidden or nearly so: its Kane energy 2|p|²/m is under 0.01 eV. The first transition at that point whose mean Kane energy is 1 eV or more lies 1.18 eV higher.", "Direct absorption that is under 1 per μm, but can still matter in a thick piece, begins at the least direct gap of 3.40 eV.", "Some polarisation reaches 1 per μm at 4.05 eV, and at 4.58 eV all of them do, a spread of 0.53 eV. The first polarisation lies at 11° from a and the last at 45° from c, 76° apart.", "Up to 10 eV, the mean ε₂, smoothed by 0.1 eV, has peaks of 1.6 at 6.4 eV and 3.8 at 9.6 eV."]}, "run_times": {"this_property": ["HSE06 single point with band energies (11 atoms, 63 k-points, bands at 7 k-points): 30 s on 16 vCPUs (Intel Xeon).", "r²SCAN single point with independent-particle optics (11 atoms, 100 k-points, 92 bands, k·p interpolation between the k-points): 35 s on 4 vCPUs (AMD EPYC).", "r²SCAN single point with independent-particle optics (11 atoms, 100 k-points, 1 k-point for the optics, 17 empty bands): 11 s on 4 vCPUs (AMD EPYC).", "Together these used 11 vCPU-minutes."]}}